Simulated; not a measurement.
{"material": "amorphous Ga₀.₉La₀.₁O₁.₅ on GaN", "family": "amorphous insulators on GaN and silicon carbide", "design": {"channel": "GaN", "host": "Ga", "guest": "La", "share": 0.1, "nitrogen": 0}, "what": "band alignment of amorphous Ga₀.₉La₀.₁O₁.₅ on GaN(0001)", "method": "The line-up is the mean of 10 stacks in r²SCAN, and the insulator's edges are the median of 6 vibrating cells in dielectric-dependent PBE0. All were quenched with the learned potential PET-MAD. The channel's edges are HSE06's, with spin–orbit coupling. The code is our DFT code, but for the channel's lattice and spin–orbit shift and the permittivity, which are VASP's. The interfaces are abrupt, with no interlayer. A stack has a gap if r²SCAN gives it over 0.3 eV at its one k-point. The others are averaged in, and the barriers are unsound if they are the majority. The optical permittivity is from r²SCAN in VASP.", "check_against_measurements": {"summary": "Barriers for holes were compared with 18 photoemission values from three groups, mostly of simple oxides on GaN. A change of insulator within one group's values was 0.63 eV off, against 1.03 eV for predicting no change, but among the metal oxides alone it was hardly better than predicting no change. Barriers for electrons failed the same check (1.6 eV off, no better than no change), and oxynitrides, the interface's own dipole and the other properties are unchecked.", "properties": {"barrier for holes": {"bar": "missed, with an error in a change of 0.63 eV, where 0.5 was allowed and predicting no change gives 1.03", "least_change_taken_as_resolved": "0.65 eV"}}, "failed": {"barrier for electrons": "an error in a change of 1.63 eV, against a bar of 0.50 and 1.60 for predicting no change"}}, "known_limit": "Against 12 measured cases on GaN and SiC, ten of this method's conduction edges were within about 0.8 eV, as often high as low. MgO's was about 3 eV too low, and that of an oxide of Al and Ti 1.5 eV too high. So a change in the barrier for electrons between insulators was no better than predicting none.", "caveats": ["By our own rule, a cell is partly crystallised if its cations' strongest Bragg peak is over half a perfect crystal's. Glassy ones have 0.15 to 0.4 of it, and some lie between.", "The hybrid's gaps of these glasses can miss those of real films by about 2 eV either way. Silica's is 9.9 eV against a measured 8.9 (Afanas'ev and Stesmans, 2000), and MgO's barriers on GaN are 2.3 eV for holes and 0.1 for electrons, against a measured 1.2 and 2.8 (Supardan and colleagues, 2019)."], "against_photoemission": "This very pair wasn't compared. In the check's Ga₂O₃ on GaN, the insulator's conduction edge over the channel's valence edge is 0.38 eV below one group's measured value, and the barrier for holes is within 0.1 eV of one group's measured value. This design may miss by another amount.", "percent_of_stacks_with_a_gap": 100.0, "channel_gap_ev": 3.154, "values": {"electron_barrier_ev": 0.605, "hole_barrier_ev": 1.162, "insulator_gap_ev": 4.921, "density_g_cm3": 5.07, "optical_permittivity": 3.441}, "standard_errors_of_sampling": {"electron_barrier_ev": 0.099, "hole_barrier_ev": 0.101, "insulator_gap_ev": 0.047, "density_g_cm3": 0.055, "optical_permittivity": 0.04}, "partly_crystallised_but_counted_with_the_rest": {"stacks": "0 of 10", "cells_of_the_glass": "0 of 6"}, "definitions": "The barrier for holes is the channel's valence edge less the insulator's, and that for electrons is the insulator's conduction edge less the channel's. By our own rule, the glass's valence edge passes over one filled level for every 20 anions, which in oxides usually puts it 0.2 to 0.7 eV under the highest, and with nitrogen can put it further. Its conduction edge passes over up to as many empty levels that are spread over fewer than ten atoms.", "run_times": ["r²SCAN and HSE06 on the channel's crystal in our DFT code (4 atoms): 11 s on 16 vCPUs (Intel Xeon).", "melt, quench and vibrations of the glass with PET-MAD, 6 runs (120 atoms): 1,755 to 3,401 s each on 4 vCPUs (AMD EPYC, Intel Xeon).", "r²SCAN relaxation of the glass in our DFT code, 6 runs (120 atoms): 153 to 1,069 s each on 16 vCPUs (AMD EPYC, Intel Xeon).", "levels of the glass in our DFT code, once with HSE06 and twice with dielectric-dependent PBE0, 6 runs (120 atoms): 466 to 1,657 s each on 16 vCPUs (AMD EPYC, Intel Xeon).", "melt and quench of the insulator on the channel with PET-MAD, 10 runs (302 atoms): 784 to 2,167 s each on 16 vCPUs (AMD EPYC, Intel Xeon).", "r²SCAN relaxation of the stack in our DFT code, 10 runs (392 atoms): 313 to 996 s each on 16 vCPUs (AMD EPYC, Intel Xeon)."]}